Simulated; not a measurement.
{"formula": "KLi4Cu3Cl12", "space_group": "Im-3", "property": "magnetic ground state among collinear orders", "method": {"name": "r²SCAN", "program": "dft", "known_error": "On oxides and halides that come out as metals without a U in our tests, it told rightly whether a magnet has a net moment or is an antiferromagnet in 25 of 44, and gave moments to 32 of 38 that have no magnetic order. Its competing phases and elements may have used any of our builds. Put on one zero, their energies agreed within 0.13 meV per atom in nine of ten, but about one magnetic run in fifty ended in another state."}, "notes": ["The moments are spins alone, and a site's is that within a sphere whose radius is about 0.4 of its atom's shortest bond.", "The polarisation is averaged over about 0.1 eV.", "Without a U, r²SCAN can turn an insulating oxide or halide with moments into a metal.", "r²SCAN can give a metal moments that are too large, or that the real one lacks, and can choose the wrong order."], "caution": "Some of these results are doubtful; see the notes after them.", "values": {"magnetic_order": "ferromagnetic", "kind_of_order_is_decided_in_this_method": false, "net_moment_μB_per_formula_unit": 2.0, "magnetisation_T": 0.058, "site_moments_μB": {"Cu": 0.4, "Cl": 0.05}, "spin_polarisation_at_fermi_level_percent": 100, "whole_band_gap_of_the_insulating_spin_eV": 1.41, "list_of_orders": [{"order": "parallel spins", "energy_meV_per_magnetic_atom": 0}, {"order": "spins opposed in all of the Cu–Cu pairs at 4.66 Å", "energy_meV_per_magnetic_atom": 0.0}, {"order": "spins opposed in 2/3 of the Cu–Cu pairs at 4.66 Å", "energy_meV_per_magnetic_atom": 0.1}, {"order": "spins opposed in 1/3 of the Cu–Cu pairs at 4.66 Å", "energy_meV_per_magnetic_atom": 0.4}]}, "structure": {"cell": {"a": 9.319}, "sites": [["K", "2a", 0, 0, 0], ["Li", "8c", 0.25, 0.25, 0.25], ["Cu", "6b", 0, 0.5, 0.5], ["Cl", "24g", 0, 0.1673, 0.3255]], "relaxed_in": "r²SCAN", "starting_structure": "a calculated one from the Alexandria database"}, "ground_state": {"method": "r²SCAN", "program": "dft", "energy_above_hull_meV_per_atom": 45}, "notes_on_the_results": {"notes": ["By their coarse meshes of k-points, the list's energies can be several meV off.", "The magnetic order is undecided, since the lowest states are too close to rank with confidence. One of them has opposed spins and no net moment, and the values are for another.", "This is the lowest state found from five collinear starts. The list's distances and energies, per Cu, are from rougher runs with fewer k-points, on the structure relaxed from parallel spins. With the full k-points, and relaxed only where that promised a gain, the best other state lies within 0.1 meV per Cu of it. The list leaves out the state without moments, which lies at +155.", "The ground state's Fermi level lies less than 0.1 eV above a gap of about 0.4 eV, with 2 electrons between them for every 20 atoms, and less than 0.1 eV below a gap of about 0.9 eV, with 1 hole between them for every 20 atoms. It is a half-metal, with its gap in the minority spin."]}}